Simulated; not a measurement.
{"formula": "Zr3CoB7", "space_group": "Cmcm", "property": "relaxed structure and formation energy", "method": {"name": "r²SCAN", "program": "dft", "known_error": "On alloys and other crystals with few anions or none in our tests, it missed measured formation enthalpies by 0.05 eV per atom and volumes by 1.5% on average. Its competing phases and elements may have used any of our builds. Put on one zero, their energies agreed within 0.13 meV per atom in nine of ten, but about one magnetic run in fifty ended in another state."}, "notes": ["A learned potential took the relaxation's first steps, and DFT finished it. No distortion of lower symmetry was looked for, except any that an order of spins or orbitals brings, so the crystal may be unstable against one.", "The hull is built from a list of measured and predicted phases of these elements, in the same method. Most of those were relaxed by a learned potential and then loosely by DFT, which in a few left the potential's cell as it was.", "In our tests the cohesive energies of 22 transition metals missed by 0.4 eV per atom on average, and a compound carries its elements' errors in proportion.", "The states at the Fermi level are averaged over about 0.1 eV.", "A label such as Zr1 counts that element's sites, in the structure's order.", "The formation energy is relative to ω-Zr (lower in r²SCAN than its usual form), ferromagnetic fcc Co (lower in r²SCAN than its usual form) and α-rhombohedral B.", "Our list of phases has no other structure of this formula, so none was compared.", "r²SCAN puts the magnetic metals Cr, Fe and Co too low in energy beside many of their compounds, so one that has been made can seem unstable, most of all where that element is among its competing phases. In our tests, the formation energies of CoSb, Co₂P, Zr₂Co, HfCo₂, FeGe, FeSi and Cr₃Si lay about 0.1 to 0.2 eV per atom above measured ones, but those of Pt's alloys with Cr or Fe (CrPt₃, FePt, FePt₃ and Fe₃Pt) lay about as far below."], "structure": {"cell": {"a": 3.268, "b": 14.856, "c": 9.012}, "sites": [["Zr", "4c", 0, 0.2464, 0.25], ["Zr", "8f", 0, 0.1059, 0.5551], ["Co", "4c", 0, 0.0509, 0.25], ["B", "4c", 0, 0.4454, 0.25], ["B", "8f", 0, 0.2738, 0.5328], ["B", "8f", 0, 0.3687, 0.6516], ["B", "8f", 0, 0.4829, 0.5933]], "relaxed_in": "r²SCAN", "before_relaxation": {"source": "a calculated one from the Alexandria database", "space_group": "Cmcm", "cell": {"a": 3.282, "b": 14.897, "c": 9.042}, "sites": [["Zr", "4c", 0, 0.2462, 0.25], ["Zr", "8f", 0, 0.1061, 0.555], ["Co", "4c", 0, 0.0506, 0.25], ["B", "4c", 0, 0.4454, 0.25], ["B", "8f", 0, 0.2737, 0.5329], ["B", "8f", 0, 0.3685, 0.6515], ["B", "8f", 0, 0.483, 0.5932]]}}, "values": {"formation_energy_eV_per_atom": -0.837, "energy_above_hull_meV_per_atom": 84, "cohesive_energy_eV_per_atom": 6.76, "band_gap_eV": 0.0, "states_at_fermi_level_per_eV_per_atom": 0.28, "unenhanced_sommerfeld_coefficient_mJ_per_K2_per_mol_of_atoms": 0.65, "density_g_per_cm3": 6.2, "volume_Å3_per_atom": 9.94, "magnetic_order": "none", "dimensions_of_bonding": 3, "is_polar": false, "nearest_neighbours_Å": {"B–B": 1.76, "Co–B": 2.21, "Zr–B": 2.47}, "neighbours": {"Zr1": "11 B (10 at 2.53 to 2.58 and 1 at 2.96 Å), 1 Co at 2.90 Å and 8 Zr (4 at 3.25, 2 at 3.27 and 2 at 3.45 Å)", "Zr2": "11 B at 2.47 to 2.55 Å, 2 Co at 2.87 and 2.92 Å and 7 Zr at 3.25 to 3.51 Å", "Co": "10 B (4 at 2.21, 4 at 2.22 and 2 at 2.26 Å) and 5 Zr (2 at 2.87, 1 at 2.90 and 2 at 2.92 Å)", "B1": "2 B at 1.77 Å (106° apart), 2 Co at 2.26 Å and 5 Zr (4 at 2.52 and 1 at 2.96 Å)", "B2": "3 B (1 at 1.77 and 2 at 1.88 Å) and 6 Zr at 2.50 to 2.58 Å", "B3 and B4": "3 B at 1.76 to 1.78 Å, 2 Co at 2.21 to 2.22 Å and 4 Zr at 2.47 to 2.53 Å"}, "shortest_distances_of_other_pairs_Å": {"Co–Co": 3.27}, "lowest_mixture_of_other_formulas": [{"formula": "ZrB2", "space_group": "P6/mmm", "share_of_atoms": 0.818, "formation_energy_eV_per_atom": -1.063, "structure_is_from": "the Materials Project"}, {"formula": "CoB", "space_group": "Pnma", "share_of_atoms": 0.182, "formation_energy_eV_per_atom": -0.287, "structure_is_from": "the Materials Project"}], "energy_above_that_mixture_meV_per_atom": 84}, "notes_on_the_results": {"notes": ["No lower state came from starting with parallel or opposed spins. The first, coarse run had moments, which died in the relaxation."]}, "run_times": {"relaxation_and_ground_state": ["The learned potential PET-OMat, first guess at the structure, which DFT may not use (22 atoms): 9 s on 4 vCPUs (AMD EPYC).", "r²SCAN single point, 3 runs (22 atoms): from 20 s (192 k-points, light settings) to 21 s (40 k-points, spin-polarised) on 4 vCPUs (Intel Xeon), summing to 61 s.", "r²SCAN single point, 9 runs: from 7 s (22 atoms, 192 k-points, spin-polarised, light settings) to 84 s (44 atoms, 80 k-points, spin-polarised, light settings) on 16 vCPUs, summing to 4.3 min.", "r²SCAN relaxation, 2 runs (22 atoms, 240 k-points, spin-polarised, 6 steps): 17 to 49 s each on 16 vCPUs.", "r²SCAN single point with band energies (22 atoms, 240 k-points, bands at 208 k-points): 19 s on 16 vCPUs (Intel Xeon).", "Together these used 96 vCPU-minutes."]}}